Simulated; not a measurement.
{"formula": "CePuAs2", "space_group": "P4/mmm", "property": "electric field gradients and quadrupole couplings", "method": {"name": "r²SCAN+rVV10", "program": "dft", "known_error": "These runs use the DFT code's usual PAW data, as the ground state did."}, "notes": ["The gradients are for atoms at rest. Vzz is the tensor's principal value of largest size. A coupling is the size of eQVzz/h, for the isotope's tabulated quadrupole moment Q (Stone, IAEA, INDC(NDS)-0833, 2021). A site's number counts its element's sites in the structure's order.", "Spin–orbit coupling is left out, which can move the gradients at and beside Ce and Pu. In our tests it moved some heavy elements' by next to nothing, and Bi's in Bi₂Se₃ by over half.", "The gradients are those of the magnetic state, whose order, uneven filling of the orbitals or slight distortion can give a site a gradient or an asymmetry that the structure's symmetry forbids. Where it makes a site's atoms differ, the largest is given. An NQR line leaves out the hyperfine field of that order, which would split it.", "The remaining notes are on the crystal's structure and ground state.", "r²SCAN leaves the 4f electron of trivalent Ce at the Fermi level, which can make an insulator a metal. A partly filled 4f shell has several states in r²SCAN, and a calculation can end in one that is up to 0.1 eV per atom above the lowest.", "A partly filled 5f shell has several states in r²SCAN, and a calculation can end in one that is up to 0.1 eV per atom above the lowest, with another gap and another ranking of the magnetic orders. In our tests, r²SCAN's volumes for metals with moments on plutonium ran from 6% too small to 10% too large.", "The ground state's moments on plutonium are the spins alone, without the orbital moments that spin–orbit coupling brings. The real moments on plutonium, and their order, may be quite different, and in many such metals they vanish.", "DFT can miss strong correlation in the 5f bands of plutonium, so the real states at the Fermi level may be quite different.", "r²SCAN+rVV10 can give a metal moments that are too large, or that the real one lacks, and can choose the wrong order."], "caution": "Some of these results are doubtful; see the notes after them.", "structure": {"cell": {"a": 4.239, "c": 5.983}, "sites": [["Ce", "1a", 0, 0, 0], ["Pu", "1d", 0.5, 0.5, 0.5], ["As", "1b", 0, 0, 0.5], ["As", "1c", 0.5, 0.5, 0]], "relaxed_in": "r²SCAN+rVV10", "starting_structure": "a calculated one, made by putting other elements into a structure from the Materials Project or the Crystallography Open Database and relaxing it with the learned potential PET-OMat"}, "values": {"sites": {"Ce": {"Vzz_1e21_V_per_m2": null}, "Pu": {"Vzz_1e21_V_per_m2": null}, "As1": {"Vzz_1e21_V_per_m2": -1.78, "asymmetry": 0.48, "Vzz_axis": "along c (towards a neighbouring Ce)", "isotope": "75As", "quadrupole_coupling_size_MHz": 13.4, "highest_NQR_line_MHz": 6.96}, "As2": {"Vzz_1e21_V_per_m2": 0.27, "asymmetry": 0.58, "Vzz_axis": "along c (towards a neighbouring Pu)", "isotope": "75As", "quadrupole_coupling_size_MHz": 2.0, "highest_NQR_line_MHz": 1.06}}}, "ground_state": {"method": "r²SCAN+rVV10", "program": "dft", "energy_above_hull_meV_per_atom": 12, "magnetic_order": "antiferromagnetic", "kind_of_order_is_decided_in_this_method": false}, "notes_on_the_results": {"notes": ["In 10²¹ V/m², Vzz comes out as −0.88 (asymmetry 0.32) at Ce and −4.66 (asymmetry 0.99) at Pu. That isn't given as a value, since the f shell may be partly filled, and this calculation can't be relied on for which of its orbitals are filled.", "Where the asymmetry is near 1, Vzz's sign and axis say little.", "The remaining notes are on the crystal's structure and ground state.", "Another structure of this formula, one from Alexandria in space group R-3m, lies 7 meV per atom below the crystal."]}, "run_times": {"this_property": ["r²SCAN+rVV10 single point with electric field gradients, 3 runs (8 atoms, 1,936 k-points, spin-polarised): 2.2 to 6.3 min each on 16 vCPUs (Intel Xeon), summing to 13 min.", "r²SCAN+rVV10 search for the lowest filling of the orbitals with electric field gradients (8 atoms, 1,936 k-points, spin-polarised): 17 min on 16 vCPUs (Intel Xeon).", "r²SCAN+rVV10 single point with electric field gradients on a coarser k-mesh as a check, 3 runs (8 atoms, 864 k-points, spin-polarised): 91 s to 3.2 min each on 16 vCPUs (Intel Xeon), summing to 6.9 min.", "r²SCAN+rVV10 search for the lowest filling of the orbitals with electric field gradients on a coarser k-mesh as a check (8 atoms, 864 k-points, spin-polarised): 7.3 min on 16 vCPUs (Intel Xeon).", "Together these used 12 vCPU-hours."]}}